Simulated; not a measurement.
{"material": "P4/nmm LaOBr(001) on Im-3m Nb(110)", "what": "A dielectric film's permittivity, and the inverse capacitance of its ideal interface, calculated in r²SCAN+rVV10", "check_against_measurements": "The interface capacitance from this method failed its check against measurements, so it is only an ideal, abrupt interface's and shouldn't be taken for a real device's. On six measured capacitors it did worse than guessing, being about 60 m²/F too low for two of amorphous Al₂O₃, for which sapphire stood in, and from 7 too low to 9 too high for the others. The permittivities were far better than guessing, but also missed the bars that were set beforehand: the static one through a few crystals with soft modes, and the electronic one narrowly.", "cell": {"method": "Both lattices are from r²SCAN+rVV10 in VASP, and the electrode is strained to fit the film. This is the pair's smallest fit, whose faces needn't be those that would grow. The learned potential PET-MAD, with D3's dispersion, relaxed 32 placings and chose the endings and how the two lie. r²SCAN+rVV10 in our DFT code then relaxed the stack to 0.01 eV/Å, within any symmetry that it nearly had, and with the electrode's last 3 Å held where that potential left it. The DFT runs have no spin. It wasn't searched for unstable modes, and nothing tests whether the two would react.", "film": {"bulk_lattice_lengths_A": [4.143, 4.143, 7.401], "atoms": 120, "thickness_between_outer_atoms_A": 35.3, "plane_at_the_interface_before_relaxing": "4 Br"}, "electrode": {"bulk_lattice_lengths_A": [3.294, 3.294, 3.294], "atoms": 45, "thickness_between_outer_atoms_A": 9.4, "plane_at_the_interface_before_relaxing": "9 Nb", "strain_in_the_plane": "+2.7% and −3.2%"}, "shortest_distance_across": "2.71 Å, from the electrode's Nb to the film's Br"}, "definitions": "The permittivity is along the film's normal. For a film of thickness t, 1/C per area is t/(ε ε₀) plus this one interface's inverse capacitance, and a capacitor's other interface adds its own. t counts from where the film would begin if all its atoms had the density of its middle, and each Å by which that plane is moved into the film adds 11.29/ε m²/F. A negative value only means that the film acts thinner than t. The added oxide thickness is the same quantity in Å of SiO₂. The electrode's imperfect screening is included. A small part of that, the Fermi level's rise within its bands, was worked out from its levels outside the program. Here t counts from 1.29 Å above the electrode's highest atom. Our DFT code's own output counts t from the input's dielectric_boundary, midway between the two sides, and lacks that small part, so it prints another value.", "with_relaxed_ions": {"method": "r²SCAN+rVV10, on 3×3 k-points with 0.15 eV of Gaussian smearing. A charged sheet over the film draws in 3×10¹² holes per cm², and the values come from a straight line through the potential's change in the film. The ions relax in its field, at 0 K, with the film free along its normal and in shear but clamped in its plane. Constant forces cancel those that the first relaxation left. Electrons were tried first, with frozen ions, and gave no value.", "program": "Our DFT code (PAW, 500 eV)", "known_error": "The permittivity was a median of 4% from measurements at room temperature, on 39 crystals, but four of the five measured above 30 came out 18 to 110% too high. The inverse capacitance failed its check, and in trials on about 40 stacks a thicker film, a tighter relaxation or an electrode's finer k-mesh moved it by up to 0.8 m²/F, but for one that then fell into another structure. Along one direction, this crystal's permittivity was 37% too high in a stack and 23% in the bulk.", "errors_from_the_lines_bend_and_any_leak_alone": {"permittivity": 0.04, "inverse_capacitance_m2_per_F": 0.07}, "static_permittivity": 11.1, "inverse_interface_capacitance_m2_per_F": -1.3, "added_oxide_thickness_A": -0.4}, "with_frozen_ions": {"method": "r²SCAN+rVV10, on 3×3 k-points with 0.15 eV of Gaussian smearing. A charged sheet over the film draws in 3×10¹² holes per cm², and the values come from a straight line through the potential's change in the film. The ions are frozen. Electrons were tried first, with frozen ions, and gave no value.", "program": "Our DFT code (PAW, 500 eV)", "known_error": "The permittivity was 5% too high on average, against 36 measured crystals. This inverse capacitance wasn't compared with measurements. A k-mesh twice as fine moved it by up to 0.3 m²/F on ten electrodes. VASP repeated it within 0.5 on five of the six stacks that had a value in both codes.", "errors_from_the_lines_bend_and_any_leak_alone": {"permittivity": 0.004, "inverse_capacitance_m2_per_F": 0.04}, "electronic_permittivity": 4.27, "inverse_interface_capacitance_m2_per_F": -3.2, "added_oxide_thickness_A": -1.1}, "bulk_crystal": {"method": "The dielectric response of the film's bulk crystal in r²SCAN+rVV10, along the film's normal, at 0 K and in a fixed cell", "program": "our DFT code", "known_error": "Against measurements, the electronic value was 5% too high on average (41 crystals). The static one was a median of 5% off (43), but up to 60% too high where a mode is soft, and over three times too high in rutile.", "pressure_at_this_lattice_GPa": 0.1, "static_permittivity": 11.1, "electronic_permittivity": 4.27}, "structure": {"about": "As relaxed above. The first 120 atoms are the film's.", "cell_in_the_plane_A": [[8.287, 0.0], [0.0, 8.287]], "symbols": "Br La O O La Br Br La O O La Br Br La O O La Br Br La O O La Br Br La O O La Br Br La O O La Br Br La O O La Br Br La O O La Br Br La O O La Br Br La O O La Br Br La O O La Br Br La O O La Br Br La O O La Br Br La O O La Br Br La O O La Br Br La O O La Br Br La O O La Br Br La O O La Br Br La O O La Br Br La O O La Br Nb Nb Nb Nb Nb Nb Nb Nb Nb Nb Nb Nb Nb Nb Nb Nb Nb Nb Nb Nb Nb Nb Nb Nb Nb Nb Nb Nb Nb Nb Nb Nb Nb Nb Nb Nb Nb Nb Nb Nb Nb Nb Nb Nb Nb", "positions_A": "2.07 0.00 52.80; 0.00 2.07 51.22; 0.00 0.00 50.03; 2.07 2.07 50.03; 2.07 0.00 48.83; 0.00 2.07 47.34; 2.07 0.00 45.30; 0.00 2.07 43.80; 0.00 0.00 42.61; 2.07 2.07 42.61; 2.07 0.00 41.41; 0.00 2.07 39.92; 2.07 0.00 37.88; 0.00 2.07 36.39; 0.00 0.00 35.19; 2.07 2.07 35.19; 2.07 0.00 34.00; 0.00 2.07 32.50; 2.07 0.00 30.47; 0.00 2.07 28.97; 0.00 0.00 27.78; 2.07 2.07 27.78; 2.07 0.00 26.58; 0.01 2.07 25.09; 2.07 0.00 23.05; 0.01 2.08 21.56; 0.01 0.02 20.36; 2.07 2.07 20.31; 2.06 8.27 19.16; 0.04 2.27 17.51; 2.07 4.14 52.80; 0.00 6.21 51.22; 0.00 4.14 50.03; 2.07 6.21 50.03; 2.07 4.14 48.83; 0.00 6.21 47.34; 2.07 4.14 45.30; 0.00 6.21 43.80; 0.00 4.14 42.61; 2.07 6.21 42.61; 2.07 4.14 41.41; 0.00 6.21 39.92; 2.07 4.14 37.88; 0.00 6.21 36.39; 0.00 4.14 35.19; 2.07 6.21 35.19; 2.07 4.14 34.00; 0.00 6.21 32.50; 2.07 4.14 30.47; 0.00 6.21 28.97; 0.00 4.14 27.78; 2.07 6.21 27.78; 2.07 4.14 26.58; 0.00 6.21 25.09; 2.08 4.14 23.05; 8.29 6.21 21.56; 0.01 4.13 20.37; 2.07 6.21 20.37; 2.09 4.16 19.16; 8.20 6.20 17.85; 6.22 0.00 52.80; 4.15 2.07 51.22; 4.15 0.00 50.03; 6.22 2.07 50.03; 6.22 0.00 48.83; 4.15 2.07 47.34; 6.22 0.00 45.30; 4.15 2.07 43.80; 4.15 0.00 42.61; 6.22 2.07 42.61; 6.22 0.00 41.41; 4.15 2.07 39.92; 6.22 0.00 37.88; 4.15 2.07 36.39; 4.15 0.00 35.19; 6.22 2.07 35.19; 6.22 0.00 34.00; 4.15 2.07 32.50; 6.22 0.00 30.47; 4.15 2.07 28.97; 4.15 0.00 27.78; 6.22 2.07 27.78; 6.22 0.00 26.58; 4.14 2.07 25.09; 6.22 0.01 23.05; 4.14 2.06 21.56; 4.14 0.01 20.37; 6.22 2.07 20.34; 6.22 0.00 19.17; 4.11 1.86 17.51; 6.22 4.14 52.80; 4.15 6.21 51.22; 4.15 4.14 50.03; 6.22 6.21 50.03; 6.22 4.14 48.83; 4.15 6.21 47.34; 6.22 4.14 45.30; 4.15 6.21 43.80; 4.15 4.14 42.61; 6.22 6.21 42.61; 6.22 4.14 41.41; 4.15 6.21 39.92; 6.22 4.14 37.88; 4.15 6.21 36.39; 4.15 4.14 35.19; 6.22 6.21 35.19; 6.22 4.14 34.00; 4.15 6.21 32.50; 6.22 4.14 30.47; 4.15 6.21 28.97; 4.15 4.14 27.78; 6.22 6.21 27.78; 6.22 4.14 26.58; 4.15 6.21 25.09; 6.22 4.13 23.05; 4.15 6.22 21.56; 4.14 4.12 20.36; 6.22 6.21 20.40; 6.21 4.14 19.17; 4.24 6.23 17.85; 7.14 3.45 6.00; 6.22 2.07 8.24; 7.13 3.45 10.62; 6.22 2.07 12.96; 7.06 3.46 15.20; 8.06 0.69 6.00; 7.14 7.59 8.24; 8.06 0.70 10.60; 7.16 7.55 12.96; 8.06 0.65 15.28; 4.38 3.45 6.00; 3.46 2.07 8.24; 4.38 3.44 10.60; 3.46 2.08 12.96; 4.37 3.49 15.28; 5.30 0.69 6.00; 4.38 7.59 8.24; 5.30 0.69 10.62; 4.40 7.59 12.97; 5.38 0.68 15.20; 6.22 6.21 6.00; 5.30 4.83 8.24; 6.22 6.21 10.61; 5.27 4.87 12.96; 6.22 6.21 15.36; 1.61 3.45 6.00; 0.69 2.07 8.24; 1.61 3.44 10.59; 0.69 2.06 12.96; 1.62 3.47 15.17; 2.54 0.69 6.00; 1.61 7.59 8.24; 2.54 0.69 10.59; 1.62 7.58 12.93; 2.53 0.67 15.17; 3.46 6.21 6.00; 2.54 4.83 8.24; 3.46 6.21 10.60; 2.53 4.84 12.93; 3.43 6.24 15.26; 0.69 6.21 6.00; 8.06 4.83 8.24; 0.69 6.22 10.60; 8.04 4.83 12.97; 0.72 6.19 15.26"}, "run_times": ["structure search with the learned potential PET-MAD and D3 (165 atoms): 192 s on 16 vCPUs (AMD EPYC).", "r²SCAN+rVV10 relaxation of the stack in our DFT code (165 atoms): 757 s on 16 vCPUs (AMD EPYC).", "r²SCAN+rVV10 gating of the stack with frozen ions in our DFT code, 2 runs (165 atoms): 546 to 552 s each on 32 vCPUs (AMD EPYC).", "r²SCAN+rVV10 gating of the stack with relaxed ions in our DFT code (165 atoms): 2,408 s on 60 vCPUs (Intel Xeon).", "r²SCAN+rVV10 dielectric response of the bulk crystal in our DFT code (6 atoms): 66 s on 16 vCPUs (Intel Xeon)."]}